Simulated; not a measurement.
{"formula": "CaTb2Te4", "space_group": "P2/m", "property": "refractive index and optical absorption", "method": {"name": "r²SCAN+rVV10 by independent particles, moved to HSE06's gap, without excitons, local fields, phonons or spin–orbit coupling", "program": "our DFT code", "known_error": "We have no test with 4f electrons held in the core, and in our tests on 54 other crystals with direct gaps over 1.2 eV, it missed the refractive index measured below the gap by 3% on average."}, "notes": ["If p, d or f levels of Te form a band edge, spin–orbit coupling mixes them, which can brighten a weak or forbidden transition, though not one that parity forbids, and can shrink the spread between polarisations. The 4f electrons of Tb are held in the core, so every transition from or to them is missing, and the real crystal can absorb light below these onsets.", "The onsets share the error of HSE06's gap. In our tests on six semiconductors with 4f electrons in the core, HSE06's gap was narrower than the measured one, mostly an edge of absorption, by 0.35 eV on average and by up to 0.6.", "The remaining notes are on the crystal's structure and ground state.", "Tb is calculated as trivalent, with its 4f electrons held in the core, so their moment and levels are left out. Its PAW file is pslibrary's, regenerated with an added f projector that was set by agreement with VASP.", "Without spin–orbit coupling, a narrow gap in r²SCAN+rVV10 of a compound of Sb, Te, Hg or Tl can be too wide as well as too narrow.", "With spin–orbit coupling a gap in r²SCAN+rVV10 is usually too narrow, so it needn't be nearer the real one than the gap without.", "The ground state's values with spin–orbit coupling are our DFT code's without it, plus the changes that VASP finds in r²SCAN, since our DFT code can't add it with our PAW files that hold 4f electrons in the core."], "caution": "Some of these results are doubtful; see the notes after them.", "values": {"refractive_index_at_long_wavelengths": 2.76, "electronic_permittivity": 7.61, "refractive_index_at_589_nm": 3.28, "refractive_index_at_589_nm_by_polarisation": {"at 30° from c": 3.05, "along b": 3.3, "at 12° from a": 3.47}, "birefringence_at_long_wavelengths": 0.171, "birefringence_at_589_nm": 0.425, "abbe_number": null, "onset_of_direct_absorption_at_1_per_μm_eV": 2.35, "onset_above_band_gap_eV": 1.21, "onset_of_direct_absorption_at_10_per_μm_eV": 2.52, "direct_absorption_at_589_nm_per_μm": 0.14, "efficiency_of_an_ideal_solar_cell_0.5_μm_thick_by_direct_absorption_percent": 7.6}, "structure": {"cell": {"a": 7.511, "b": 4.389, "c": 7.654, "beta": 108.13}, "sites": [["Ca", "1a", 0, 0, 0], ["Tb", "1f", 0, 0.5, 0.5], ["Tb", "1g", 0.5, 0, 0.5], ["Te", "2m", 0.2475, 0, 0.7415], ["Te", "2n", 0.2597, 0.5, 0.2522]], "relaxed_in": "r²SCAN+rVV10", "starting_structure": "a calculated one, made by putting other elements into a structure from the Materials Project or the Crystallography Open Database and relaxing it with the learned potential PET-OMat"}, "ground_state": {"method": "r²SCAN+rVV10", "program": "our DFT code", "energy_above_hull_meV_per_atom": 14, "magnetic_order_without_4f_moments": "none"}, "notes_on_the_results": {"notes": ["Every transition is moved up by 0.33 eV, which makes the least direct gap 1.14 eV, as in HSE06. That is also its band gap.", "The transition across r²SCAN+rVV10's least direct gap, at Γ, is weak: its Kane energy 2|p|²/m is 0.02 eV, as a mean over polarisations. That is summed over the 2 transitions within about 0.03 eV of the lowest. The first transition at that point whose mean Kane energy is 1 eV or more lies 1.39 eV higher.", "Direct absorption that is under 1 per μm, but can still matter in a thick piece, begins at the least direct gap of 1.14 eV.", "Some polarisation reaches 1 per μm at 2.34 eV, and at 2.46 eV all of them do, a spread of 0.12 eV. The first polarisation lies at 21° from a and the last along b, 90° apart.", "Up to 8 eV, the mean ε₂, smoothed by 0.1 eV, has peaks of 12 at 3.0 eV and 11 at 5.5 eV.", "Light of 589 nm lies above the direct gap, so the index there is the real part of a complex one, which we haven't tested and which can change fast with the wavelength. The mean index rises by 0.9973 from 656 to 486 nm, for an Abbe number of 2.3, which doesn't count, since the crystal absorbs at or near those wavelengths.", "Sunlight (AM1.5G) offers 42.9 mA/cm² above the band gap of 1.14 eV, of which a film 500 nm thick on a mirror, with no reflection at its front, absorbs 10.2. With only the radiative loss of a perfect absorber with that gap, a film's efficiency would be 7.6%.", "Spin–orbit coupling, which is left out, narrows the least direct gap by an estimated 0.30 eV, and may move the onsets by as much. The absorption at 589 nm could then be much stronger.", "The remaining notes are on the crystal's structure and ground state.", "Learned potentials relaxed some other structures of this formula and put them higher, and DFT didn't calculate them, so one may still be lower.", "The ground state's band edges weren't searched for again with spin–orbit coupling, so its gap with that may be too wide."]}, "run_times": {"this_property": ["Our DFT code, HSE06 single point with band energies (7 atoms, 54 k-points, bands at 3 k-points): 65 s on 16 vCPUs (AMD EPYC).", "Our DFT code, r²SCAN+rVV10 single point with independent-particle optics (7 atoms, 128 k-points, 105 bands, k·p interpolation between the k-points): 43 s on 4 vCPUs (AMD EPYC).", "Our DFT code, r²SCAN+rVV10 single point with independent-particle optics (7 atoms, 128 k-points, 1 k-point for the optics, 28 empty bands): 19 s on 4 vCPUs (AMD EPYC).", "Together these used 21 vCPU-minutes."]}}